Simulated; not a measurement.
{"series": "Core levels after adsorption of ammonia and the primary amines, RNH2, on bare W(110)", "what_changes": "the group R", "about": "These values are gathered from the members' own records, and the series may have further members that aren't given here. A pair of members is compared in the methods that have both. The methods disagree on it if two put it in opposite orders, each by more than any stated margin, and it's otherwise too close to tell if one is within that margin. Signs are counted likewise. A percentage is null where the mean size is within the margin. Agreement between methods doesn't show that they're right.", "quantities": [{"quantity": "N 1s binding energy from the Fermi level, in eV", "methods_and_checks": ["Plane-wave PAW DFT in VASP 6.6.1, as the difference of total energies with and without a core hole, corrected on a surface for the hole's periodic images. Each functional takes the same structure, which r²SCAN+rVV10 in our DFT code relaxed, mostly from a learned potential's proposal. Each element's binding energies are tied to one measured line, so the functionals' agreement on their size shows little, and it's their changes between members that test them. The runs have a frozen core, and on our test molecules r²SCAN's 2p shifts of Al, Si, P and S were on average 6 to 7% larger than all-electron PySCF's, by up to 0.6 eV, and some metals' were off by as large a share or more. A small shift whose initial- and final-state parts nearly cancel can be off by a larger one. A member with unlike atoms of an element gives the sort that its note names. Unless the quantity names an element, that atom can be of another element from one member to the next, as the one that binds comes first. Outside metals each face has its own zero, its vacuum level, so a change of binding energy between faces includes that of their potentials, and spectra wouldn't show it as it stands. Members can differ in their site and coverage, and their own records have the known errors."], "members": [{"member": "NH3", "note": "1s of N in NH3, bonded to 3 H, and to W of the surface; its sort is unchecked against measurements", "r²SCAN": 400.18, "RPBE": 400.18, "PBEsol": 400.15}, {"member": "BuNH2", "note": "1s of N in BuNH2, bonded to 2 H and C, and to W of the surface; its sort is unchecked against measurements", "r²SCAN": 400.0, "RPBE": 400.01, "PBEsol": 400.02}, {"member": "aniline", "note": "1s of N in aniline, bonded to 2 H and C, and to W of the surface; its sort is unchecked against measurements", "r²SCAN": 400.54, "RPBE": 400.51, "PBEsol": 400.55}], "agreement": {"margin": 0.1, "all methods": {"on_each_member's_sign": {"agree": 3, "disagree": 0}, "on_each_pair's_order": {"agree": 3, "disagree": 0}}, "RPBE against r²SCAN": {"on_each_member's_sign": {"agree": 3, "disagree": 0}, "on_each_pair's_order": {"agree": 3, "disagree": 0}, "mean_difference": -0.00667, "mean_absolute_difference_as_percent_of_the_mean_size": 0.0, "mean_absolute_difference_in_changes_between_members_as_percent_of_their_mean_size": 7.4}, "PBEsol against r²SCAN": {"on_each_member's_sign": {"agree": 3, "disagree": 0}, "on_each_pair's_order": {"agree": 3, "disagree": 0}, "mean_difference": 0.0, "mean_absolute_difference_as_percent_of_the_mean_size": 0.0, "mean_absolute_difference_in_changes_between_members_as_percent_of_their_mean_size": 9.3}}}, {"quantity": "shift of the named atom's line from the free molecule's, in eV", "methods_and_checks": ["Plane-wave PAW DFT in VASP 6.6.1, as the difference of total energies with and without a core hole, corrected on a surface for the hole's periodic images. Each functional takes the same structure, which r²SCAN+rVV10 in our DFT code relaxed, mostly from a learned potential's proposal. Each element's binding energies are tied to one measured line, so the functionals' agreement on their size shows little, and it's their changes between members that test them. The runs have a frozen core, and on our test molecules r²SCAN's 2p shifts of Al, Si, P and S were on average 6 to 7% larger than all-electron PySCF's, by up to 0.6 eV, and some metals' were off by as large a share or more. A small shift whose initial- and final-state parts nearly cancel can be off by a larger one. A member with unlike atoms of an element gives the sort that its note names. Unless the quantity names an element, that atom can be of another element from one member to the next, as the one that binds comes first. Outside metals each face has its own zero, its vacuum level, so a change of binding energy between faces includes that of their potentials, and spectra wouldn't show it as it stands. Members can differ in their site and coverage, and their own records have the known errors."], "members": [{"member": "NH3", "note": "1s of N in NH3, bonded to 3 H, and to W of the surface; counted from free NH3's N bonded to 3 H; its sort is unchecked against measurements", "r²SCAN": -0.42, "RPBE": -0.66, "PBEsol": -0.45}, {"member": "BuNH2", "note": "1s of N in BuNH2, bonded to 2 H and C, and to W of the surface; counted from free BuNH2's N bonded to 2 H and C; its sort is unchecked against measurements", "r²SCAN": 0.17, "RPBE": -0.01, "PBEsol": 0.14}, {"member": "aniline", "note": "1s of N in aniline, bonded to 2 H and C, and to W of the surface; counted from free aniline's N bonded to 2 H and C; its sort is unchecked against measurements", "r²SCAN": 0.17, "RPBE": 0.0, "PBEsol": 0.16}], "agreement": {"margin": 0.1, "all methods": {"on_each_member's_sign": {"agree": 1, "disagree": 0, "too_close_to_tell": 2}, "on_each_pair's_order": {"agree": 2, "disagree": 0, "too_close_to_tell": 1}}, "RPBE against r²SCAN": {"on_each_member's_sign": {"agree": 1, "disagree": 0, "too_close_to_tell": 2}, "on_each_pair's_order": {"agree": 2, "disagree": 0, "too_close_to_tell": 1}, "mean_difference": -0.197, "mean_absolute_difference_as_percent_of_the_mean_size": 77.6, "mean_absolute_difference_in_changes_between_members_as_percent_of_their_mean_size": 11.9}, "PBEsol against r²SCAN": {"on_each_member's_sign": {"agree": 3, "disagree": 0}, "on_each_pair's_order": {"agree": 2, "disagree": 0, "too_close_to_tell": 1}, "mean_difference": -0.0233, "mean_absolute_difference_as_percent_of_the_mean_size": 9.2, "mean_absolute_difference_in_changes_between_members_as_percent_of_their_mean_size": 3.4}}}, {"quantity": "shift from the substrate's own line, of a surface atom that the species has changed, in eV", "methods_and_checks": ["Plane-wave PAW DFT in VASP 6.6.1, as the difference of total energies with and without a core hole, corrected on a surface for the hole's periodic images. Each functional takes the same structure, which r²SCAN+rVV10 in our DFT code relaxed, mostly from a learned potential's proposal. Each element's binding energies are tied to one measured line, so the functionals' agreement on their size shows little, and it's their changes between members that test them. The runs have a frozen core, and on our test molecules r²SCAN's 2p shifts of Al, Si, P and S were on average 6 to 7% larger than all-electron PySCF's, by up to 0.6 eV, and some metals' were off by as large a share or more. A small shift whose initial- and final-state parts nearly cancel can be off by a larger one. A member with unlike atoms of an element gives the sort that its note names. Unless the quantity names an element, that atom can be of another element from one member to the next, as the one that binds comes first. Outside metals each face has its own zero, its vacuum level, so a change of binding energy between faces includes that of their potentials, and spectra wouldn't show it as it stands. Members can differ in their site and coverage, and their own records have the known errors."], "members": [{"member": "NH3", "note": "4f7/2 of surface W bonded to 10 W, and to N of the species; its sort is unchecked against measurements", "r²SCAN": -0.05, "RPBE": -0.06, "PBEsol": -0.05}, {"member": "BuNH2", "note": "4f7/2 of surface W bonded to 10 W, and to N of the species; its sort is unchecked against measurements", "r²SCAN": -0.07, "RPBE": -0.08, "PBEsol": -0.07}, {"member": "aniline", "note": "4f7/2 of surface W bonded to 10 W, and to 3 C of the species; its sort is unchecked against measurements", "r²SCAN": -0.19, "RPBE": -0.18, "PBEsol": -0.17}], "agreement": {"margin": 0.1, "all methods": {"on_each_member's_sign": {"agree": 1, "disagree": 0, "too_close_to_tell": 2}, "on_each_pair's_order": {"agree": 1, "disagree": 0, "too_close_to_tell": 2}}, "RPBE against r²SCAN": {"on_each_member's_sign": {"agree": 1, "disagree": 0, "too_close_to_tell": 2}, "on_each_pair's_order": {"agree": 1, "disagree": 0, "too_close_to_tell": 2}, "mean_difference": -0.00333, "mean_absolute_difference_as_percent_of_the_mean_size": 9.7, "mean_absolute_difference_in_changes_between_members_as_percent_of_their_mean_size": null}, "PBEsol against r²SCAN": {"on_each_member's_sign": {"agree": 1, "disagree": 0, "too_close_to_tell": 2}, "on_each_pair's_order": {"agree": 1, "disagree": 0, "too_close_to_tell": 2}, "mean_difference": 0.00667, "mean_absolute_difference_as_percent_of_the_mean_size": 6.5, "mean_absolute_difference_in_changes_between_members_as_percent_of_their_mean_size": null}}}, {"quantity": "C 1s binding energy from the Fermi level, in eV", "methods_and_checks": ["Plane-wave PAW DFT in VASP 6.6.1, as the difference of total energies with and without a core hole, corrected on a surface for the hole's periodic images. Each functional takes the same structure, which r²SCAN+rVV10 in our DFT code relaxed, mostly from a learned potential's proposal. Each element's binding energies are tied to one measured line, so the functionals' agreement on their size shows little, and it's their changes between members that test them. The runs have a frozen core, and on our test molecules r²SCAN's 2p shifts of Al, Si, P and S were on average 6 to 7% larger than all-electron PySCF's, by up to 0.6 eV, and some metals' were off by as large a share or more. A small shift whose initial- and final-state parts nearly cancel can be off by a larger one. A member with unlike atoms of an element gives the sort that its note names. Unless the quantity names an element, that atom can be of another element from one member to the next, as the one that binds comes first. Outside metals each face has its own zero, its vacuum level, so a change of binding energy between faces includes that of their potentials, and spectra wouldn't show it as it stands. Members can differ in their site and coverage, and their own records have the known errors."], "members": [{"member": "BuNH2", "note": "1s of C in BuNH2, bonded to 2 H, N and C; its sort is unchecked against measurements", "r²SCAN": 285.98, "RPBE": 285.95, "PBEsol": 285.92}, {"member": "aniline", "note": "1s of C in aniline, bonded to H and 2 C, and to 2 W of the surface; its sort is unchecked against measurements", "r²SCAN": 284.59, "RPBE": 284.59, "PBEsol": 284.69}], "agreement": {"margin": 0.1, "all methods": {"on_each_member's_sign": {"agree": 2, "disagree": 0}, "on_each_pair's_order": {"agree": 1, "disagree": 0}}, "RPBE against r²SCAN": {"on_each_member's_sign": {"agree": 2, "disagree": 0}, "on_each_pair's_order": {"agree": 1, "disagree": 0}, "mean_difference": -0.015, "mean_absolute_difference_as_percent_of_the_mean_size": 0.0, "mean_absolute_difference_in_changes_between_members_as_percent_of_their_mean_size": 2.2}, "PBEsol against r²SCAN": {"on_each_member's_sign": {"agree": 2, "disagree": 0}, "on_each_pair's_order": {"agree": 1, "disagree": 0}, "mean_difference": 0.02, "mean_absolute_difference_as_percent_of_the_mean_size": 0.0, "mean_absolute_difference_in_changes_between_members_as_percent_of_their_mean_size": 11.5}}}]}